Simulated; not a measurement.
{"formula": "NiGaV3Se8", "space_group": "R3m", "property": "orbital make-up of the electronic states", "method": {"name": "r²SCAN, with Löwdin's projections of the states", "program": "our DFT code", "known_error": "In our tests on 61 crystals, our DFT code and VASP agreed within 0.05 eV on a centre and 1 point on a share nine times in ten, but another choice of orbitals often changes a share by 10 to 60% of itself, and typically moves a centre by 0.1 eV, or by 0.3 for an early metal's d and 0.7 for a metal's p."}, "notes": ["Our DFT code projects the states on free atoms' orbitals, made orthogonal by Löwdin's method, and our own script averages over energy, so counts and shares are approximate.", "A shell's centre is the mean energy of the middle 80% of its filled states, over all its element's atoms, and its marks are the means around their 10% and 90% points. Its count includes its share of the bonds, so a formally empty shell has one too.", "Energies are from the valence-band top, and states are counted down to −12 eV, or −17 for Ga 4s, Ga 4p, V 3d and Se 4p. A shell may have gaps between its marks, so its centre is a mean and needn't be a level. Weight in a distant band can pull a mark far out, and the centre too.", "The shares of the highest filled and the lowest empty state are means over any states that are degenerate with them. Those within 0.3 eV can differ, since a flatter band nearby can outweigh that state.", "The rest of the states lies in shells that aren't named, such as most elements' outer s, or in no orbital, as between the atoms. Most metals' empty p shells aren't projected on, so their neighbours' counts and shares take in part of that weight.", "These states are calculated without spin–orbit coupling, which would split Se 4p.", "The remaining notes are on the crystal's structure and ground state.", "r²SCAN's large moments can open a gap in a chalcogenide or pnictide of Fe, Co or Ni that is really a metal, as FeSe is, though a real gap may also be over twice as wide.", "r²SCAN can choose the wrong magnetic order, or give one to a crystal that really has none."], "caution": "The crystal's structure or ground state is in some doubt; see the notes after the results.", "values": {"filled_shells": {"Ni 3d": {"electrons_per_atom": 8.6, "centre_eV": -2.79, "lower_mark_eV": -4.5, "upper_mark_eV": -1.5}, "Ga 4s": {"electrons_per_atom": 1.1, "centre_eV": -8.02, "lower_mark_eV": -14.2, "upper_mark_eV": -3.9}, "Ga 4p": {"electrons_per_atom": 1.7, "centre_eV": null, "lower_mark_eV": null, "upper_mark_eV": -1.9}, "V 3d": {"electrons_per_atom": 3.7, "centre_eV": -2.34, "lower_mark_eV": -5.3, "upper_mark_eV": -0.8}, "Se 4p": {"electrons_per_atom": 4.5, "centre_eV": -3.42, "lower_mark_eV": -5.5, "upper_mark_eV": -1.5}}, "shares_within_0.3_eV_of_the_valence_band_top_percent": {"V 3d": 44, "Se 4p": 39, "Ni 3d": 12, "Ga 4p": 1, "Ga 4s": 1, "the rest": 4}, "shares_within_0.3_eV_of_the_conduction_band_bottom_percent": {"V 3d": 56, "Se 4p": 34, "Ni 3d": 6, "Ga 4p": 1, "the rest": 3}, "shares_of_the_highest_filled_state_percent": {"V 3d": 49, "Se 4p": 44, "Ga 4p": 1, "Ni 3d": 1, "Ga 4s": 1, "the rest": 5}, "shares_of_the_lowest_empty_state_percent": {"V 3d": 56, "Se 4p": 32, "Ni 3d": 8, "Ga 4p": 1, "the rest": 3}}, "structure": {"cell": {"a": 7.232, "c": 17.883}, "sites": [["Ni", "3a", 0, 0, 0], ["Ga", "3a", 0, 0, 0.3799], ["V", "9b", 0.1434, 0.8566, 0.8439], ["Se", "3a", 0, 0, 0.2439], ["Se", "3a", 0, 0, 0.7518], ["Se", "9b", 0.1521, 0.8479, 0.0923], ["Se", "9b", 0.1671, 0.8329, 0.5908]], "relaxed_in": "r²SCAN", "starting_structure": "a calculated one, made by putting other elements into a structure from the Materials Project or the Crystallography Open Database and relaxing it with the learned potential PET-OMat"}, "ground_state": {"method": "r²SCAN", "program": "our DFT code", "energy_above_hull_meV_per_atom": 5, "magnetic_order": "antiferromagnetic", "kind_of_order_is_decided_in_this_method": false}, "notes_on_the_results": {"notes": ["Part of Ga 4p lies far down, among the s bands, which pull its lower mark down to −13.8 eV, and can pull its centre too, which comes out at −6.69 eV, so neither is given as a value.", "The remaining notes are on the crystal's structure and ground state.", "The magnetic order is undecided, since the lowest states are too close to rank with confidence.", "The Ni ions lie on a symmetry axis and, by a rough count from the net moment, may have their d level partly filled, and no run started from a Jahn–Teller distortion that alternates from ion to ion. So r²SCAN could have missed a gap that needs such a distortion, or an order of the orbitals or charges."]}, "run_times": {"this_property": ["Our DFT code, r²SCAN single point with density of states (26 atoms, 6×6×6 k-mesh, 9×9×9 k-mesh for the density of states, spin-polarised): 4.3 min on 16 vCPUs (AMD EPYC)."]}}